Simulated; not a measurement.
{"reaction": "HfCl3(StBu) → HfCl3(SH) + Me2C=CH2", "what": "Loss of an alkene from StBu in (tert-butanethiolato)trichlorohafnium, in the gas", "ligands": {"StBu": "tert-butanethiolato", "SH": "sulfanyl"}, "about": "Each species is calculated as one uncharged molecule in vacuum, in its lowest form found, whatever its form in a real solid, liquid or vapour. Molecules are chosen to fill series, and some have never been made.", "series": ["Loss of an alkene from StBu in MCl3(StBu), in the gas", "Loss of an alkene from X in HfCl3X, in the gas"], "method": {"program": "The DFT code, in Gaussian basis sets, with all electrons and scalar relativity (X2C).", "structures": "Shapes, conformers and spins were searched with the learned potential OrbMol-v2. The lowest few of each spin were then relaxed in PBE0-D3(BJ), which also gave the harmonic vibrations. That used x2c-TZVPPall on C and H, and the energies' basis on other atoms.", "energies": "Single points on those structures, each with a search for lower electronic states, in x2c-TZVPPall (quadruple zeta from K on) with added diffuse functions, and with no counterpoise correction. Open shells are unrestricted, and so is a singlet where that lowers it. Each species has the spin that is lowest in ωB97M-V, which is the main method. ωB97M(2) is a double hybrid.", "CCSD(T)": "On restricted Hartree–Fock orbitals, in x2c-TZVPPall, plus MP2's change on going to x2c-QZVPPall with added diffuse functions. Hf to Hg instead have cc-pwCVTZ-PP and cc-pwCVQZ-PP, with core potentials. The valence is correlated, with any shells just under it, and the rest is frozen. It isn't extrapolated to a complete basis.", "thermal_terms": "An ideal gas at 1 bar, of rigid rotors with PBE0-D3(BJ)'s unscaled harmonic vibrations. The entropy of modes under about 100 cm⁻¹ is damped by Grimme's formula. Only one conformer counts, so entropies and free energies of floppy molecules are rough. All the methods share these terms, and the spin–orbit shift.", "charges_and_bond_orders": "Intrinsic charges and spin populations come from the DFT code's own form of intrinsic atomic orbitals, and bond orders are Wiberg–Mayer indices in similar orbitals.", "spin_orbit_coupling": "Its shift is that of self-consistent two-component PBE0, in a triple-zeta basis with spin–orbit core potentials on heavy atoms. A light degenerate radical has its first-order lowering instead, and a free F, Cl or Br atom has its hydride's shift plus that lowering (an atom's from the DFT code's built-in PBE atom)."}, "check_against_measurements": "This kind of step is unchecked, as the check had no such case. On 16 measured enthalpies of reductive elimination (of H2, CH4, SiH4 or a halogen, mostly from groups 13 and 14), ωB97M-V is off by a mean of 11 kJ/mol (3.7%), and passes the marks that were set beforehand.", "check_of_the_search": "Of 139 random reactions that were searched again, with 2.5 times the effort and other random starts, 0 of 263 species and 2 of 32 saddles came out over 4 kJ/mol lower. The largest fall in a barrier was 41 kJ/mol (13%). The reaction enthalpies moved by a mean of 0.1 kJ/mol (0.04%). That leaves out 1 whose repeat hadn't ended.", "products_less_reactants": {"enthalpy_at_298_K_kJ_per_mol": {"ωB97M-V": 76.4, "PBE0-D3(BJ)": 85.9, "r²SCAN-D4": 77.6, "ωB97M(2)": 82.9, "CCSD(T)": 78.6}, "agreement": "The 5 values agree on its sign. They span 9 kJ/mol, or 12% of ωB97M-V's.", "its_parts_kJ_per_mol": {"ωB97M-V electronic energy": 92.6, "spin–orbit shift": 0.1, "PBE0-D3(BJ) zero-point energy": -18.8, "heating to 298 K": 2.6}, "PBE0-D3(BJ)_entropy_at_298_K_J_per_mol_K": 193, "ωB97M-V_Gibbs_energy_at_1_bar_kJ_per_mol": {"298 K": 19, "500 K": -22, "700 K": -63}, "D3(BJ)_dispersion's_part_of_PBE0's_value_kJ_per_mol": 21.7}, "barrier": {"path": "One step, in the reactant's spin, in which a hydrogen moves from the alkyl group's second carbon to the ligand's donor atom, whose bond to that group breaks. No other mechanism was searched, and one may be faster.", "search": "It's the lowest found in 16 tries with the learned potential OrbMol-v2, refined in PBE0-D3(BJ). Only the potential's own saddle, which lies close by, was followed downhill to both sides.", "check_against_measurements": "This kind of step is unchecked, as the check had no such case. A check on 9 measured activation energies (of β-hydride elimination from alkyls of B, Al and Ga, and of the decay of SiH4, Si2H6 and GeH4) missed its marks, as only 5 gave a saddle in PBE0. With ωB97M-V added for such saddles, 9 of the same cases give one, and ωB97M-V is off by a mean of 10 kJ/mol (6.3%), and most on Si2H6, whose saddle lies under its products. Its changes between like molecules are 83% off, and too few are clear for a verdict.", "from_the_separate_reactants_to_the_saddle_without_tunnelling": {"enthalpy_at_298_K_kJ_per_mol": {"ωB97M-V": 164.0, "PBE0-D3(BJ)": 158.0, "r²SCAN-D4": 143.8, "ωB97M(2)": 170.9, "CCSD(T)": 177.4}, "agreement": "The 5 values agree on its sign. They span 34 kJ/mol, or 20% of ωB97M-V's.", "its_parts_kJ_per_mol": {"ωB97M-V electronic energy": 178.0, "spin–orbit shift": 0.1, "PBE0-D3(BJ) zero-point energy": -16.2, "heating to 298 K": 2.1}, "PBE0-D3(BJ)_entropy_at_298_K_J_per_mol_K": 20, "ωB97M-V_Gibbs_energy_at_1_bar_kJ_per_mol": {"298 K": 158, "500 K": 155, "700 K": 152}, "D3(BJ)_dispersion's_part_of_PBE0's_value_kJ_per_mol": 1.0}, "saddle_in_PBE0-D3(BJ)": {"imaginary_wavenumber_cm⁻¹": 536, "breaking": [{"bond": "C–H", "length_Å": 1.161, "order": 0.67}, {"bond": "S–C", "length_Å": 3.078, "order": 0.12}], "forming": [{"bond": "S–H", "length_Å": 2.152, "order": 0.13}], "moving_hydrogen's_intrinsic_charge_e": 0.27, "centre's_intrinsic_charge_e": 1.08, "atoms_Å": "Hf 0.000 0.000 0.000; Cl 0.594 -1.936 -1.164; Cl -1.966 -0.273 1.257; Cl -0.393 1.806 -1.467; C 1.385 3.829 1.091; C 0.556 3.446 2.180; C -0.880 3.236 1.990; C 1.131 3.310 3.523; S 1.643 0.666 1.428; H 1.660 2.732 0.828; H 2.325 4.307 1.353; H 0.878 4.229 0.218; H -1.240 2.366 2.540; H -1.373 4.117 2.430; H -1.163 3.177 0.941; H 2.187 3.048 3.481; H 0.583 2.606 4.144; H 1.060 4.307 3.985"}}, "rates": {"method": "Transition-state theory for this one path, with no tunnelling or recrossing. It's capped where the step or its reverse would outrun the collisions of hard spheres 5 Å across. It's the forward rate alone, in the high-pressure limit, so a small molecule at a reactor's pressure can be far slower, and a surface far faster. The rates aren't checked against measurements, and an error of 10 kJ/mol changes one 8-fold at 300 °C. The methods share their entropies, whose error can be tenfold too, and isn't in the spread.", "200 °C": {"log10_of_the_rate_per_s": {"ωB97M-V": -4.1, "PBE0-D3(BJ)": -3.5, "r²SCAN-D4": -1.9, "ωB97M(2)": -4.9, "CCSD(T)": -5.6}, "spread_across_methods_in_powers_of_ten": 3.7, "in_ωB97M-V": {"set_by": "the saddle", "ΔH_kJ_per_mol": 164, "log10_of_the_prefactor_of_exp(−ΔH/RT)_per_s": 14.0}}, "300 °C": {"log10_of_the_rate_per_s": {"ωB97M-V": -0.9, "PBE0-D3(BJ)": -0.4, "r²SCAN-D4": 0.9, "ωB97M(2)": -1.5, "CCSD(T)": -2.1}, "spread_across_methods_in_powers_of_ten": 3.1, "in_ωB97M-V": {"set_by": "the saddle", "ΔH_kJ_per_mol": 164, "log10_of_the_prefactor_of_exp(−ΔH/RT)_per_s": 14.0}}, "400 °C": {"log10_of_the_rate_per_s": {"ωB97M-V": 1.4, "PBE0-D3(BJ)": 1.8, "r²SCAN-D4": 2.9, "ωB97M(2)": 0.8, "CCSD(T)": 0.3}, "spread_across_methods_in_powers_of_ten": 2.6, "in_ωB97M-V": {"set_by": "the saddle", "ΔH_kJ_per_mol": 164, "log10_of_the_prefactor_of_exp(−ΔH/RT)_per_s": 14.1}}}, "species": [{"species": "HfCl3(StBu)", "name": "(tert-butanethiolato)trichlorohafnium", "formula": "C4H9Cl3HfS", "spin": "singlet", "starts_relaxed": {"by the learned potential": 24, "by DFT, until clearly higher": 2}, "in_PBE0-D3(BJ)": {"bonds_to_the_centre": [{"ligand": "Cl", "count": 2, "distances_Å": {"Hf–Cl": 2.32}, "bond_order": 1.01, "relaxed_force_constant_N_per_m": 243, "ligand's_intrinsic_charge_e": -0.34}, {"ligand": "Cl", "count": 1, "distances_Å": {"Hf–Cl": 2.306}, "bond_order": 1.1, "relaxed_force_constant_N_per_m": 255, "ligand's_intrinsic_charge_e": -0.29}, {"ligand": "StBu", "count": 1, "distances_Å": {"Hf–S": 2.375}, "bond_order": 1.17, "relaxed_force_constant_N_per_m": 219, "ligand's_intrinsic_charge_e": -0.19}], "angles_degrees": {"Cl–Hf–Cl": [110, 111], "Cl–Hf–S": [104, 110, 112]}, "centre's_charge_e": {"intrinsic": 1.16, "Bader": 2.35}, "dipole_moment_D": 2.97, "highest_filled_level_eV": -7.55, "orbital_gap_eV": 5.34, "zero_point_energy_kJ_per_mol": 333.8, "entropy_at_298_K_J_per_mol_K": 503, "strongest_harmonic_infrared_bands_[cm⁻¹,km/mol]": [[382, 86], [393, 75], [432, 44], [1177, 92], [3045, 42]], "atoms_Å": "Hf 0.000 0.000 0.000; Cl 0.136 -1.825 1.426; Cl 0.772 1.900 1.083; Cl 1.205 -0.400 -1.925; C -4.666 0.489 0.393; C -3.255 0.990 0.660; C -2.746 0.453 1.986; C -3.202 2.508 0.630; S -2.221 0.354 -0.763; H -4.704 -0.601 0.395; H -5.333 0.860 1.176; H -5.035 0.846 -0.569; H -2.726 -0.636 1.999; H -3.407 0.792 2.790; H -1.747 0.832 2.223; H -2.189 2.872 0.805; H -3.851 2.907 1.415; H -3.546 2.894 -0.330"}}, {"species": "HfCl3(SH)", "name": "trichloro(sulfanyl)hafnium", "formula": "HCl3HfS", "spin": "singlet", "starts_relaxed": {"by the learned potential": 24, "by DFT, until clearly higher": 3}, "in_PBE0-D3(BJ)": {"bonds_to_the_centre": [{"ligand": "Cl", "count": 3, "distances_Å": {"Hf–Cl": 2.308}, "bond_order": 1.06, "relaxed_force_constant_N_per_m": 256, "ligand's_intrinsic_charge_e": -0.32}, {"ligand": "SH", "count": 1, "distances_Å": {"Hf–S": 2.399}, "bond_order": 1.12, "relaxed_force_constant_N_per_m": 216, "ligand's_intrinsic_charge_e": -0.25}], "angles_degrees": {"Cl–Hf–Cl": [109, 112], "Cl–Hf–S": [106, 109]}, "centre's_charge_e": {"intrinsic": 1.18, "Bader": 2.37}, "dipole_moment_D": 0.62, "highest_filled_level_eV": -8.25, "orbital_gap_eV": 5.99, "zero_point_energy_kJ_per_mol": 31.7, "entropy_at_298_K_J_per_mol_K": 406, "strongest_harmonic_infrared_bands_[cm⁻¹,km/mol]": [[129, 10], [360, 31], [382, 30], [393, 162], [512, 16]], "atoms_Å": "Hf 0.000 0.000 0.000; Cl 0.035 -2.008 -1.138; Cl -2.105 0.929 0.033; Cl 0.818 -0.345 2.131; S 1.393 1.584 -1.142; H 2.460 0.772 -0.994"}}, {"species": "Me2C=CH2", "name": "isobutene", "formula": "C4H8", "smiles": "C=C(C)C", "spin": "singlet"}], "run_times": ["search over shapes, conformers and spins, with the learned potential OrbMol-v2, 3 runs (6 to 18 atoms): 18 to 67 s each on 4 vCPUs (AMD EPYC, Intel Xeon).", "PBE0-D3(BJ) relaxations and vibrations, in the DFT code (18 atoms): 469 s on 8 vCPUs (AMD EPYC).", "single points in four functionals, with PBE0's charges and bond orders, in the DFT code, 2 runs (18 atoms): 183 to 228 s each on 8 vCPUs (AMD EPYC).", "PBE0-D3(BJ) relaxations and vibrations, in the DFT code, 2 runs (6 to 12 atoms): 16 to 691 s each on 4 vCPUs (AMD EPYC).", "single points in four functionals, with PBE0's charges and bond orders, in the DFT code, 2 runs (6 to 12 atoms): 53 to 77 s each on 4 vCPUs (AMD EPYC).", "PBE0 single points without and with spin–orbit coupling, in the DFT code, 2 runs (18 atoms): 23 to 46 s each on 8 vCPUs (AMD EPYC).", "CCSD(T) in a triple-zeta basis, and MP2 in a quadruple-zeta one, in the DFT code, 2 runs (18 atoms): 632 to 658 s each on 32 vCPUs (AMD EPYC).", "PBE0 single points without and with spin–orbit coupling, in the DFT code, 2 runs (6 to 12 atoms): 4 to 17 s each on 4 vCPUs (AMD EPYC).", "CCSD(T) in a triple-zeta basis, and MP2 in a quadruple-zeta one, in the DFT code (6 atoms): 42 s on 16 vCPUs (AMD EPYC).", "CCSD(T) in a triple-zeta basis, and MP2 in a quadruple-zeta one, in the DFT code (12 atoms): 16 s on 8 vCPUs (AMD EPYC).", "search for the saddle point, with the learned potential OrbMol-v2 (18 atoms): 252 s on 4 vCPUs (AMD EPYC).", "PBE0-D3(BJ) saddle search and vibrations, in the DFT code (18 atoms): 465 s on 8 vCPUs (AMD EPYC)."]}